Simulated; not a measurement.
{"formula": "ZnBeI4", "space_group": "I222", "property": "effective masses", "method": {"name": "r²SCAN+rVV10 without spin–orbit coupling or phonons, as the bare bands' conductivity masses, averaged over each edge's carriers at 300 K", "program": "The DFT code and BoltzTraP2 26.3.1", "known_error": "In our tests against HSE06 with spin–orbit coupling, r²SCAN's mean masses were 8% off for the electrons of 12 semiconductors and 13% off for the holes of nine, which were mostly too light."}, "notes": ["A carrier's mass is the harmonic mean over directions.", "The distance to the next band is the least at one k-point, among the states within 0.1 eV of the edge.", "Spin–orbit coupling on its heavy atoms can change the masses markedly.", "Coordinates of k are in the reciprocal axes of the conventional cell.", "The remaining notes are on the crystal's structure and ground state.", "The gap of a halide in r²SCAN+rVV10 is typically 25 to 35% too narrow, by our tests.", "With spin–orbit coupling a gap in r²SCAN+rVV10 is usually too narrow, so it needn't be nearer the real one than the gap without."], "values": {"electron_mass_mₑ": 0.74, "electron_masses_by_direction_mₑ": {"along c": 0.67, "along b": 0.7, "along a": 0.87}, "electron_density_of_states_mass_mₑ": 0.71, "effective_density_of_conduction_states_at_300_K_per_cm3": 1.5e+19, "conduction_bottom_at": "zone-boundary point k = (0, 0, 1)", "distance_to_the_next_conduction_band_eV": 1.16, "hole_mass_mₑ": 1.1, "hole_masses_by_direction_mₑ": {"along b": 0.88, "along c": 1.0, "along a": 1.9}, "hole_density_of_states_mass_mₑ": 3.7, "effective_density_of_valence_states_at_300_K_per_cm3": 1.8e+20, "valence_top_at": "Γ", "distance_to_the_next_valence_band_eV": 0.0}, "structure": {"cell": {"a": 6.323, "b": 6.067, "c": 11.266}, "sites": [["Zn", "2a", 0, 0, 0], ["Be", "2b", 0.5, 0, 0], ["I", "8k", 0.2285, 0.27, 0.3771]], "relaxed_in": "r²SCAN+rVV10", "starting_structure": "a calculated one from the Open Quantum Materials Database"}, "ground_state": {"method": "r²SCAN+rVV10", "program": "dft", "energy_above_hull_meV_per_atom": 26, "magnetic_order": "none"}, "notes_on_the_results": {"notes": ["Two bands meet at the valence top, to within 5 meV."]}, "run_times": {"this_property": ["r²SCAN+rVV10 single point with band energies (6 atoms, 48 k-points, bands at 48 k-points): 22 s on 4 vCPUs (Intel Xeon).", "r²SCAN+rVV10 single point with band energies, 5 runs (6 atoms, 48 k-points): from 15 s to 32 s (both of those: bands at 320 k-points) on 16 vCPUs, summing to 1.8 min.", "BoltzTraP2, band interpolation and Boltzmann transport (6 atoms, 4 bands, 804 irreducible k-points): 25 s on 4 vCPUs (AMD EPYC).", "Together these used 31 vCPU-minutes."]}}